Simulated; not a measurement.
{"formula": "Cs3Ag2NiCl9", "space_group": "P-3m1", "property": "Bader charges", "method": {"name": "r²SCAN+U+rVV10 (U = 2.4 eV on Ni), with Bader's analysis of the density", "program": "our DFT code", "known_error": "In our tests on over 100 crystals, our DFT code's and VASP's mean charges of an element differed by 0.01 e in the median, and by about 0.3 e at most, in perchlorates, where our DFT code's match a calculation with all the electrons."}, "notes": ["Sites are numbered by element in the order of the structure's list, and are given only where an element's atoms differ by 0.05 e or more.", "A Bader charge is not an oxidation state: in a salt it's usually smaller, and in an alloy it also counts how the atoms share the space.", "Our own script averages the atoms' charges, and gives any maximum of the density on a bond between two like atoms of a non-metal or metalloid to those atoms.", "Electrons between the atoms, as in an electride, count as an atom's unless the density has a maximum there.", "The remaining notes are on the crystal's structure and ground state.", "r²SCAN+U+rVV10 can choose the wrong magnetic order, or give one to a crystal that really has none."], "caution": "The crystal's structure or ground state is in some doubt; see the notes after the results.", "structure": {"cell": {"a": 7.127, "c": 8.743}, "sites": [["Cs", "1a", 0, 0, 0], ["Cs", "2d", "1/3", "2/3", 0.3358], ["Ag", "2d", "1/3", "2/3", 0.829], ["Ni", "1b", 0, 0, 0.5], ["Cl", "3e", 0.5, 0, 0], ["Cl", "6i", 0.1595, 0.8405, 0.6598]], "relaxed_in": "r²SCAN+U+rVV10 (U = 2.4 eV on Ni)", "starting_structure": "a calculated one from the Alexandria database"}, "values": {"mean_charges_e": {"Cs": 0.87, "Ag": 0.83, "Ni": 1.17, "Cl": -0.6}, "charges_of_unlike_sites_e": {"Cl1": -0.55, "Cl2": -0.63}, "mean_basin_volumes_Å3": {"Cs": 33.7, "Ag": 16.0, "Ni": 10.2, "Cl": 26.8}}, "ground_state": {"method": "r²SCAN+U+rVV10", "program": "our DFT code", "energy_above_hull_meV_per_atom": 40, "magnetic_order": "antiferromagnetic"}, "notes_on_the_results": {"notes": ["The remaining notes are on the crystal's structure and ground state.", "The ground state's Fermi level lies about 0.4 eV below a gap of about 1.7 eV, with 4 holes between them for every 30 atoms.", "The crystal comes out as a metal with its U, which suits insulators: a U favours moments, and an order of charges or orbitals that would open a gap can be missed."]}, "run_times": {"this_property": ["Our DFT code, r²SCAN+U+rVV10 single point with Bader charges (30 atoms, 144 k-points, spin-polarised): 80 s on 16 vCPUs (Intel Xeon)."]}}